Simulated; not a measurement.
{"formula": "AuF", "space_group": "Pnma", "property": "orbital make-up of the electronic states", "method": {"name": "r²SCAN+rVV10, with Löwdin's projections of the states", "program": "our DFT code", "known_error": "In our tests on 61 crystals, our DFT code and VASP agreed within 0.05 eV on a centre and 1 point on a share nine times in ten, but another choice of orbitals often changes a share by 10 to 60% of itself, and typically moves a centre by 0.1 eV, or by 0.3 for an early metal's d and 0.7 for a metal's p."}, "notes": ["Our DFT code projects the states on free atoms' orbitals, made orthogonal by Löwdin's method, and our own script averages over energy, so counts and shares are approximate.", "A shell's centre is the mean energy of the middle 80% of its filled states, over all its element's atoms, and its marks are the means around their 10% and 90% points. Its count includes its share of the bonds, so a formally empty shell has one too.", "What a shell has below the lowest energy that is counted, as in the 2s bands of N, O and F, is left out, so its count can be short.", "Energies are from the Fermi level, and states are counted down to −12 eV. A shell may have gaps between its marks, so its centre is a mean and needn't be a level. Weight in a distant band can pull a mark far out, and the centre too.", "Densities of states are of both spins, and are converged to about 5%, except beside narrow peaks and in dips. Those at the Fermi level are averaged over about 0.1 eV, so beside a steep edge they take in its tail.", "The rest of the states lies in shells that aren't named, such as most elements' outer s, or in no orbital, as between the atoms. Most metals' empty p shells aren't projected on, so their neighbours' counts and shares take in part of that weight.", "These states are calculated without spin–orbit coupling, which would split Au 5d."], "caution": "The crystal's structure or ground state is in some doubt; see the notes after the results.", "values": {"filled_shells": {"Au 5d": {"electrons_per_atom": 9.4, "centre_eV": -3.85, "lower_mark_eV": -6.5, "upper_mark_eV": -2.0}, "F 2p": {"electrons_per_atom": 5.6, "centre_eV": -4.66, "lower_mark_eV": -7.0, "upper_mark_eV": -2.3}}, "states_at_the_fermi_level_per_eV_per_atom": 0.054, "mean_states_per_eV_per_atom_in_ranges_from_the_fermi_level": {"−1.5 to 0 eV": 0.11, "−0.3 to 0 eV": 0.027, "0 to 0.3 eV": 0.22, "0 to 1.5 eV": 0.24}, "shares_at_the_fermi_level_percent": {"Au 5d": 59, "F 2p": 19, "the rest": 22}, "states_at_the_fermi_level_per_eV_per_atom_of_its_element": {"Au 5d": 0.063, "F 2p": 0.02}}, "structure": {"cell": {"a": 11.145, "b": 3.328, "c": 3.155}, "sites": [["Au", "4c", 0.0768, 0.25, 0.1233], ["F", "4c", 0.3149, 0.25, 0.8108]], "relaxed_in": "r²SCAN+rVV10", "starting_structure": "a calculated one from the Open Quantum Materials Database"}, "ground_state": {"method": "r²SCAN+rVV10", "program": "our DFT code", "energy_above_hull_meV_per_atom": 36, "magnetic_order": "none"}, "notes_on_the_results": {"notes": ["Within 1.5 eV of the Fermi level the density of states, per eV and atom and averaged over about 0.1 eV, is highest (0.72) at +0.35 eV. It stays above half of that from +0.23 to +0.47 eV. Within 1.5 eV of the Fermi level it is lowest (0.027) at −0.15 eV.", "The remaining notes are on the crystal's structure and ground state.", "The ground state's bands, in r²SCAN+rVV10, touch or overlap only slightly, and that functional can close a real gap."]}, "run_times": {"this_property": ["Our DFT code, r²SCAN+rVV10 single point with density of states (8 atoms, 484 k-points, 2,520-point k-mesh for the density of states): 18 s on 16 vCPUs (AMD EPYC)."]}}